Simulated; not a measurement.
{"material": "amorphous Sn₇₁Si₂₉ oxide", "family": "amorphous oxide semiconductors", "design": {"base": "Sn", "second": "Si", "second_percent": 29, "third": null, "third_percent": 0, "fourth": null, "fourth_percent": 0}, "nominal_atomic_percent": {"O": 66.67, "Si": 9.67, "Sn": 23.67}, "method": "One cell of this glass, which learned potentials quenched from the melt and DFT then relaxed. One cell's values scatter about the glass's. Springs kept the hot anions from pairing. So fast a quench leaves more disorder than a real glass has, and the composition may really crystallise or unmix. VASP then calculated the cells in r²SCAN+rVV10 at one k-point, without spin. A cell counts as relaxed if no force is over 0.15 eV/Å. A learned potential proposes how the ions follow a strain or a field, and directions in which it slides are pinned. That can leave one cell's modulus a fifth too high. The moduli are Voigt's averages, an upper bound. Neighbours are counted within 1.32 times the cation's usual distance to its three nearest anions, and their means are over the cations. The mean bond length averages each kind of bond's median. The formation energy is from the elements' crystals and molecules, whose runs had their own cutoff and k-meshes, with no correction. The electrons' responses are plain r²SCAN's. ε∞ is from our DFT code, by perturbation theory on a 3×3×3 mesh, with the cells as VASP had relaxed them. The ions' part of κ is VASP's, with Born charges from a finite field at one k-point. The spectrum is VASP's, of independent electrons on a 3×3×3 mesh, with the empty bands raised by HSE06's shift. Tauc's line is fitted where α is 30,000 to 200,000 per cm, and no gap is given where it ends well below the cells' lowest transitions. The index is at 633 nm, from our DFT code's ε∞, with that spectrum's dispersion.", "check_against_measurements": {"summary": "Against measurements on dense films and bulk glasses of oxides and oxynitrides, this method's mean error, and its root-mean-square error in a change, were: density 1% low and 5% (45 cases); Young's modulus 18% low and 21% (29 cases); index 1% high and 3% (34 cases); dielectric constant κ 3% low and 37% (76 cases); Tauc gap 13% low and 23% (31 cases, and 1 with no value). Over amorphous materials of all sorts, they were 1% high and 2% for 50 bond lengths, and 1% high and 13% for 53 coordination numbers. No formation energy or thermal conductivity was compared. Those cases had ε∞ from VASP's finite field at one k-point, so the index and κ with our DFT code's ε∞ haven't been compared with measurements.", "properties": {"density": {"bar": "met", "least_change_taken_as_resolved": "12%"}, "Young's modulus": {"bar": "missed, with an error in a change of 21% (23% among films), against a bar of 11% and 64% for predicting no change", "least_change_taken_as_resolved": "26%"}, "refractive index": {"bar": "missed, with an error in a change of 4.1% among films, against a bar of 3.5% and 19% for predicting no change", "least_change_taken_as_resolved": "7%"}, "dielectric constant κ": {"bar": "missed, with an error in a change of 37% (45% among films), against a bar of 15% and 90% for predicting no change", "least_change_taken_as_resolved": "57%"}, "mean bond length": {"bar": "missed, with an error in a change of 2.7% among films, against a bar of 2% and 22% for predicting no change", "least_change_taken_as_resolved": "4%"}, "mean coordination number": {"bar": "missed, with an error in a change of 13% (15% among films), against a bar of 10% and 69% for predicting no change", "least_change_taken_as_resolved": "17%"}}}, "atoms_in_the_cell": {"O": 68, "Si": 10, "Sn": 24}, "density_g_per_cm3": 5.245, "youngs_modulus_gpa": 99.377, "mean_coordination": 5.235, "mean_bond_length_angstrom": 1.967, "formation_energy_ev_per_atom": -2.046, "static_dielectric_constant": 10.579, "refractive_index": 1.909, "bulk_modulus_gpa": 80.751, "shear_modulus_gpa": 38.373, "electronic_dielectric_constant": 3.525, "hse06_gap_between_levels_at_gamma_ev": 3.147, "failures": [], "structure_from_the_learned_potential": {"cubic_cell_side_angstrom": 11.056, "positions_angstrom": {"O": [[5.046, 7.944, 7.772], [3.404, 9.163, 5.843], [10.704, 3.673, 10.283], [8.921, 8.293, 5.953], [5.307, 7.739, 10.571], [3.469, 5.179, 3.322], [1.787, 5.448, 9.686], [3.304, 5.709, 7.625], [0.08, 8.891, 4.636], [5.005, 6.344, 5.311], [7.365, 9.506, 7.75], [4.298, 10.495, 8.002], [2.186, 1.248, 1.312], [6.307, 10.009, 10.038], [8.464, 2.229, 5.978], [5.204, 4.02, 8.193], [6.411, 9.229, 1.985], [2.602, 8.543, 8.266], [10.845, 11.04, 2.878], [9.723, 9.671, 9.389], [1.242, 4.705, 1.472], [0.729, 5.062, 7.2], [0.888, 7.797, 9.847], [4.552, 5.091, 10.378], [10.491, 6.536, 0.358], [6.301, 8.643, 5.479], [5.137, 0.388, 1.412], [4.738, 10.762, 4.171], [6.013, 4.192, 3.515], [2.348, 9.944, 3.352], [4.746, 1.873, 9.798], [9.809, 1.08, 8.348], [3.915, 2.647, 2.748], [8.007, 7.868, 10.77], [2.684, 3.103, 10.762], [0.23, 2.523, 2.587], [4.172, 3.502, 5.265], [0.594, 9.378, 0.667], [1.117, 3.87, 4.941], [9.568, 4.684, 5.865], [1.209, 7.251, 2.316], [3.307, 6.978, 0.742], [3.406, 10.177, 10.935], [9.41, 8.574, 1.863], [7.842, 10.679, 5.455], [8.462, 3.344, 3.084], [5.791, 3.104, 0.756], [7.278, 1.555, 9.796], [0.287, 6.148, 4.627], [2.47, 2.735, 7.884], [9.607, 6.102, 8.965], [4.443, 8.222, 3.646], [10.443, 1.283, 0.316], [2.05, 1.137, 5.038], [7.216, 4.992, 10.658], [6.993, 6.425, 8.173], [6.28, 1.182, 7.071], [8.517, 5.72, 1.673], [0.173, 7.631, 6.982], [8.306, 3.63, 8.798], [10.544, 10.156, 6.882], [5.824, 6.16, 1.467], [0.982, 10.934, 8.989], [7.029, 4.813, 6.284], [8.018, 0.419, 2.223], [8.628, 3.12, 0.657], [7.004, 7.041, 3.646], [6.579, 1.645, 4.473]], "Si": [[10.515, 8.737, 6.085], [4.73, 6.368, 0.277], [5.697, 7.514, 4.459], [0.123, 4.969, 5.733], [3.682, 9.537, 4.267], [7.624, 9.226, 6.174], [3.904, 9.072, 7.396], [10.531, 10.703, 8.403], [4.38, 3.88, 3.695], [7.314, 1.105, 5.868]], "Sn": [[5.818, 0.442, 8.8], [1.548, 0.865, 3.181], [6.75, 8.186, 9.129], [1.552, 5.491, 3.299], [8.575, 5.191, 7.573], [4.068, 2.002, 0.79], [9.477, 1.693, 2.135], [2.492, 2.775, 5.974], [3.241, 4.145, 9.056], [9.982, 8.454, 10.895], [7.073, 4.323, 1.691], [1.44, 6.432, 0.367], [9.252, 5.118, 10.721], [1.486, 6.713, 8.092], [6.328, 3.405, 9.783], [6.291, 0.17, 3.074], [5.12, 9.585, 0.526], [7.602, 7.527, 1.83], [5.291, 5.839, 7.164], [7.642, 3.631, 4.828], [0.231, 9.034, 2.714], [0.895, 2.794, 0.612], [1.857, 9.556, 10.005], [9.251, 2.111, 9.895]]}}, "structure_relaxed_by_dft": {"cubic_cell_side_angstrom": 11.012, "positions_angstrom": {"O": [[5.022, 7.888, 7.742], [3.368, 9.097, 5.808], [10.663, 3.685, 10.241], [8.86, 8.229, 5.956], [5.297, 7.704, 10.527], [3.475, 5.177, 3.293], [1.777, 5.431, 9.667], [3.259, 5.66, 7.566], [0.046, 8.845, 4.608], [4.954, 6.294, 5.275], [7.309, 9.492, 7.712], [4.292, 10.444, 7.959], [2.177, 1.217, 1.295], [6.287, 9.966, 10.019], [8.488, 2.19, 5.894], [5.177, 3.997, 8.17], [6.402, 9.182, 1.997], [2.589, 8.487, 8.24], [10.796, 0.019, 2.896], [9.661, 9.692, 9.363], [1.258, 4.696, 1.469], [0.659, 5.02, 7.197], [0.859, 7.779, 9.807], [4.526, 5.064, 10.356], [10.448, 6.537, 0.379], [6.245, 8.585, 5.451], [5.122, 0.377, 1.423], [4.711, 10.71, 4.159], [5.987, 4.172, 3.503], [2.321, 9.904, 3.325], [4.733, 1.839, 9.766], [9.816, 1.137, 8.283], [3.864, 2.629, 2.752], [7.992, 7.819, 10.724], [2.677, 3.08, 10.716], [0.244, 2.546, 2.578], [4.145, 3.502, 5.269], [0.607, 9.376, 0.664], [1.108, 3.824, 4.931], [9.499, 4.681, 5.798], [1.217, 7.247, 2.319], [3.298, 6.993, 0.736], [3.408, 10.149, 10.88], [9.379, 8.574, 1.865], [7.78, 10.615, 5.381], [8.448, 3.334, 3.073], [5.768, 3.082, 0.765], [7.274, 1.53, 9.762], [0.31, 6.125, 4.624], [2.446, 2.699, 7.883], [9.586, 6.104, 8.927], [4.411, 8.172, 3.599], [10.42, 1.276, 0.305], [2.066, 1.101, 5.036], [7.19, 4.98, 10.611], [6.974, 6.405, 8.128], [6.292, 1.198, 7.045], [8.502, 5.689, 1.684], [0.175, 7.603, 6.957], [8.271, 3.62, 8.727], [10.47, 10.125, 6.841], [5.812, 6.137, 1.475], [0.996, 10.897, 8.925], [6.979, 4.768, 6.268], [8.004, 0.408, 2.226], [8.586, 3.093, 0.654], [6.997, 6.985, 3.649], [6.527, 1.657, 4.45]], "Si": [[10.452, 8.697, 6.061], [4.714, 6.345, 0.289], [5.658, 7.455, 4.42], [0.108, 4.926, 5.704], [3.652, 9.485, 4.238], [7.567, 9.179, 6.138], [3.881, 9.02, 7.357], [10.489, 10.692, 8.355], [4.359, 3.865, 3.693], [7.301, 1.101, 5.821]], "Sn": [[5.817, 0.428, 8.758], [1.557, 0.893, 3.174], [6.728, 8.152, 9.094], [1.565, 5.489, 3.288], [8.549, 5.195, 7.53], [4.055, 1.979, 0.792], [9.45, 1.692, 2.131], [2.477, 2.743, 5.976], [3.228, 4.124, 9.029], [9.946, 8.452, 10.849], [7.044, 4.308, 1.689], [1.436, 6.432, 0.378], [9.219, 5.125, 10.684], [1.457, 6.664, 8.071], [6.314, 3.377, 9.748], [6.279, 0.151, 3.076], [5.099, 9.528, 0.545], [7.604, 7.498, 1.839], [5.257, 5.797, 7.124], [7.619, 3.619, 4.807], [0.248, 9.035, 2.699], [0.897, 2.792, 0.607], [1.859, 9.524, 9.954], [9.23, 2.127, 9.845]]}}, "run_times": ["melt and quench on the learned potential PET-MAD-S 1.6 (102 atoms): 3,179 s on 16 vCPUs (AMD EPYC).", "r²SCAN response to a field in our DFT code, 4 runs (99 to 102 atoms): 28 to 30 s each on one H100."]}